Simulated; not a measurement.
{"formula": "Ba4Y2Cu6O13", "space_group": "Pmmm", "property": "lattice thermal conductivity", "of": {"temperature_K": 600}, "method": {"name": "the phonons' Boltzmann equation with three-phonon, four-phonon and isotope scattering but none by electrons or spins, and wave-like tunnelling between branches, on forces from r²SCAN", "program": "The DFT code, phono3py 4.13 and FourPhonon 1.3, with our own scripts for the force constants", "known_error": "In our tests near 300 K, some in PBEsol, crystals that were too anharmonic for this method or had imaginary modes came out at 0.3 to 4 times the measured value."}, "notes": ["The crystal is taken as perfectly ordered, and any mixing of its elements on one kind of site, as in a solid solution, would usually lower the conductivity, and greatly if their masses differ widely.", "The forces are those of the antiferromagnetic state that was calculated, at 0 K. Heat that the spins carry is left out, and so is their scattering of phonons. That scattering would lower the lattice's part, above all where the spins are disordered. In r²SCAN the crystal has no gap, or one of under 0.1 eV. Heat that electrons carry, which is most of a good metal's, is left out, and so is their scattering of phonons. In our test, InAs, InSb and black phosphorus, whose calculated gaps are under 0.1 eV, came within 13% of their measured conductivities. Cu, TiC and θ-TaN came within 15% of the lattice's part in published calculations that have that scattering, but W was 4 times as high. Al was about 2 to 3.5 times as high as published even without it. TiN, HfN, TaC and NbC, which were checked for their high values, were 4 to 9 times as high as published lattice parts.", "An element's sites are numbered in the order in which the structure lists them.", "The supercells' electrons are smeared by 0.2 eV, which weakens any anomaly that comes from the Fermi surface.", "Wavevectors q are in the reciprocal axes of the conventional cell.", "The remaining notes are on the crystal's structure and ground state.", "r²SCAN binds monovalent Cu in oxides too weakly against divalent Cu and the metal, by about 0.1 eV for each Cu atom in our test against measurement. So it makes Cu₂O unstable against CuO and Cu, though the real one is stable.", "Without a U, r²SCAN can turn an insulating oxide or halide with moments into a metal.", "r²SCAN can give a metal moments that are too large, or that the real one lacks, and can choose the wrong order."], "caution": "Some of these results are doubtful; see the notes after them.", "values": {"conductivity_W_per_m_K": null}, "structure": {"cell": {"a": 3.867, "b": 7.659, "c": 11.747}, "sites": [["Ba", "4u", 0, 0.2436, 0.3119], ["Y", "2m", 0, 0.251, 0], ["Cu", "1d", 0.5, 0, 0.5], ["Cu", "1h", 0.5, 0.5, 0.5], ["Cu", "2s", 0.5, 0, 0.1399], ["Cu", "2t", 0.5, 0.5, 0.1404], ["O", "1c", 0, 0, 0.5], ["O", "2q", 0, 0, 0.122], ["O", "2r", 0, 0.5, 0.1218], ["O", "2s", 0.5, 0, 0.3413], ["O", "2t", 0.5, 0.5, 0.3491], ["O", "4v", 0.5, 0.2501, 0.1215]], "relaxed_in": "r²SCAN", "starting_structure": "a calculated one from the Materials Project"}, "ground_state": {"method": "r²SCAN", "program": "dft", "energy_above_hull_meV_per_atom": 4, "magnetic_order": "antiferromagnetic"}, "notes_on_the_results": {"notes": ["The conductivity isn't settled, since at 600 K the calculated widths of its phonons are on average 10.5% of their frequencies, and we trust this perturbation theory only up to 8%. Without four-phonon scattering, whose calculated rates are unsure once they are so high, the mean width would be 5.7%. The fitted force constants give no imaginary phonon.", "The solution itself came to 1.49 W/(m K), as a mean over directions. That and the figures below may be far off, and count as no values. In our tests, crystals that were too anharmonic mostly came out at 0.4 to 0.9 times their measured conductivities, but CuI at 4 times. The force constants were fitted to the forces in 28 randomly displaced supercells, without the long-range forces of Born charges, which need a gap.", "By direction, the solution came to 2.01 W/(m K) along a, 1.67 along b and 0.78 along c.", "The heat capacity is 2.85 MJ/(m³ K). In displacements as large as classical thermal motion's, the cubic forces are 28% of the harmonic ones. The strongest bonds set that figure, which says little of a loosely held atom. Over all the modes, most of which carry little heat, the phonons' widths are on average 10.5% of their frequencies, and would be 5.7% without four-phonon scattering. Four-phonon collisions make 20% of the scattering of those that carry the heat.", "Half of the heat is carried by phonons below 84 cm⁻¹, and nine tenths below 362, in a spectrum that reaches 663 and whose widest gap runs from 594 to 655. Half is carried by free paths of over 2.0 nm, in modes that hold 2.9% of the heat capacity. Half is carried by phonons that are faster than 2.5 km/s, and half by those that live longer than 1.2 ps. These medians follow whichever modes still carry the heat, so more scattering can raise them. Those figures are of the mean over directions. In the worst one, half of the heat is carried by modes that hold 0.11% of the heat capacity, and the carriers' velocities have a median component that way of 1.9 km/s, and their lifetimes a median of 3.3 ps. In the best, those are 3.0%, 2.1 km/s and 0.87 ps.", "By frequency, in steps of 50 cm⁻¹ from zero, the shares of the heat are 33, 22, 7, 10, 9, 5, 3, 1, 2 and 4%, with 3% above 500. By branch, counted from the lowest at each wavevector, the first 6 carry 12, 20, 9, 3, 5 and 1%, and the other 69 together 50%.", "These are the 8 modes with the largest shares of the heat on this mesh of 231 wavevectors, each with its number of equivalent wavevectors, its frequency, speed and lifetime, and their joint share: branch 3 at q = (0, 1/7, 0), ×2, 36 cm⁻¹, 5.5 km/s, 9.1 ps, 3.5%; branch 2 at q = (0, 0, 1/3), ×2, 26 cm⁻¹, 2.7 km/s, 19 ps, 3.2%; branch 2 at q = (0, 1/7, 1/3), ×4, 34 cm⁻¹, 2.9 km/s, 9.9 ps, 3.2%; branch 2 at q = (0, 1/7, 0), ×2, 23 cm⁻¹, 3.6 km/s, 18 ps, 3.0%; branch 1 at q = (1/11, 0, 0), ×2, 21 cm⁻¹, 2.6 km/s, 19 ps, 2.5%; branch 2 at q = (1/11, 0, 0), ×2, 29 cm⁻¹, 3.4 km/s, 10 ps, 2.2%; branch 5 at q = (1/11, 0, 1/3), ×4, 60 cm⁻¹, 4.2 km/s, 3.3 ps, 2.1%; branch 3 at q = (1/11, 0, 0), ×2, 47 cm⁻¹, 5.5 km/s, 3.1 ps, 1.7%. The modes nearest Γ also stand for the longer waves that the mesh misses, so their shares, and those of the lowest frequencies, depend on the mesh. The four-phonon rates are sampled at random, so the lifetime and share of a mode that is scattered mostly that way can be far off.", "It would be 25% higher without four-phonon scattering, the same with one isotope of each element, and 1% lower by relaxation times, which treat every collision as resisting the flow. Tunnelling between modes gives 32% of it, or 0.47 W/(m K), which is left out of the shares of the heat above. Our own correction for the longest sound waves, which phono3py's mesh samples poorly, gives 8% of the conductivity. In grains of 100 nm, whose walls scatter every phonon, it is 1.38 W/(m K), or 93% as much. Of the heat in those grains, tunnelling aside, half is carried below 100 cm⁻¹ and nine tenths below 403, and the lowest three branches carry 36%. With the bulk crystal's tunnelling, the conductivity within such a grain is 1.91 W/(m K) along a, 1.54 along b and 0.70 along c. Tunnelling isn't calculated again for the mean values without four-phonon scattering, with one isotope of each element and in grains, but is held at 0.47 W/(m K).", "By the fitted force constants, the lowest optical mode at Γ is 56 cm⁻¹, moving the atoms mostly along b, with 82% of its kinetic energy on Ba and 11% on O; and the lowest mode of the waves that double the cell, at q = (0, 0, 1/2), is 28 cm⁻¹, moving the atoms mostly along b, with 38% of its kinetic energy on Ba, 25% on Cu (13% on Cu3 and 13% on Cu4), 19% on Y and 17% on O. Under 40 cm⁻¹ the fit can be off by tens of cm⁻¹, and can hide a weak instability.", "At 600 K its phonons are strongly damped. Heat then also shifts their frequencies, which is left out, and can change the value by a third or more.", "A separate calculation of its harmonic spectrum, by frozen waves, found no imaginary mode at its own wavevectors.", "The remaining notes are on the crystal's structure and ground state.", "Learned potentials relaxed some other structures of this formula and put them higher, and DFT didn't calculate them, so one may still be lower."]}, "run_times": {"this_property": ["Drawing of randomly displaced supercells: 4 s on 4 vCPUs (AMD EPYC).", "r²SCAN single point, 22 runs (spin-polarised): from 5.2 min (200 atoms, 16 k-points) to 33 min (250 atoms, 18 k-points) on 32 vCPUs, summing to 3.9 h.", "r²SCAN single point, 10 runs (spin-polarised): from 6.4 min (150 atoms, 16 k-points) to 14 min (150 atoms, 18 k-points) on 16 vCPUs (AMD EPYC), summing to 1.7 h.", "phono3py and FourPhonon, phonon Boltzmann transport with three-phonon scattering and randomly sampled four-phonon processes, after a fit of force constants to given forces (25 atoms, 231 three-phonon q-points): 5.4 min on 16 vCPUs (Intel Xeon).", "Together these used 154 vCPU-hours."]}}